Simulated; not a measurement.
{"material": "amorphous SiO₂/largely crystalline HfO₂ with an oxide layer of 75% Ba and 25% W", "family": "dipole layers between amorphous silica and largely crystalline hafnia", "design": {"dopant": "W", "codopant": "Ba", "share": 75}, "added_cations_1e14_per_cm2": {"Ba": 5.44, "W": 1.81}, "method": "Learned potentials made this structure. NEP89 quenched the two films, and PET-MAD relaxed them, and then, with every mass set to 25 u, melted the middle of the stack at 5000 K, held it at 3200 K for 4.5 ps, cooled it to 1400 K in 9 ps and then to 100 K, and relaxed it. r²SCAN at 500 eV (PAW, Γ point, dipole correction) then relaxed it for up to 12 steps, towards 0.12 eV/Å. Atoms tagged 0 stayed where the potentials put them, and those tagged 2 moved as one body. The undoped stacks' and crystalline oxides' values were calculated beforehand in the DFT code, with the same PAW files. A threshold shift is the vacuum step of a blank, which is the same stack with a layer of HfO₂, less this stack's.", "check_against_measurements": "This method missed its check: for six elements, differences between mean shifts were 0.32 V off, where 0.25 was allowed and predicting no change gives 0.44. That supports a large change's direction, and not its size. The other quantities are unchecked. No measured shift was compared for Ba. No measured shift was compared for W.", "limits": "There is no silicon channel, gate metal or fixed charge, and the layer was put at the interface by hand. The potentials have no explicit long-range electrostatics. PET-MAD's energies favour large dipoles more than r²SCAN's do, so it probably exaggerates differences between layers. The slab's free faces can set its gap. The melt's height is fixed by an assumed volume for each oxide, which the added thickness mostly repeats.", "note": "This is one small glass. Its step scatters from glass to glass by 0.6 to 1.2 V, depending on the layer, so only the mean of many is a prediction. A state's shares are as the DFT code divides it among the atoms, and another division would give other shares.", "zero_of_the_shifts": "The blank only adds HfO₂ to HfO₂, which should shift nothing, yet its vacuum step lies 0.26 ± 0.05 V from that of the stack with no layer, for an unknown cause. So the zero of these shifts is unsure by about that much, and those from the blank were mostly more negative than the measured ones.", "threshold_shift_of_all_cells_V": {"mean": -1.109, "standard_error": 0.077, "cells": 126, "mean_from_the_stack_with_no_layer": -0.844}, "r2SCAN": {"vacuum_step_hafnia_less_silica_eV": -0.444, "slab_gap_eV": 3.575, "highest_filled_state_shares": {"Si": 0.0, "O": 0.92, "Hf": 0.06, "W": 0.0, "Ba": 0.02}, "lowest_empty_state_shares": {"Si": 0.0, "O": 0.37, "Hf": 0.08, "W": 0.53, "Ba": 0.01}, "threshold_shift_V": -1.029, "largest_force_left_eV_per_angstrom": 0.174, "dopants": {"Ba": {"effective_coordination_number": 6.26, "oxygen_bond_angstrom": 2.691, "share_of_its_oxygens_on_Si": 0.3, "share_of_its_oxygens_on_Hf": 0.61}, "W": {"effective_coordination_number": 4.23, "oxygen_bond_angstrom": 1.805, "share_of_its_oxygens_on_Si": 0.0, "share_of_its_oxygens_on_Hf": 0.56}}, "Si_O_Si_bridges": 46, "oxygens_on_one_Si": 4, "O_O_bonds": 0}, "structure_from_the_learned_potentials": {"cell_angstrom": [10.5, 10.5, 30.0], "elements": "Si Si O O O O O Si O O Si O O O Si O O O Si O O Si Si O O O O Si O O O O Si O Si O Si O Si O O O O O Si O Si Si Si O O Si Si O O O O O O Si O O O O O Si O Si Si O Si O O O O Hf O Hf Hf Hf O O O O O O Hf Hf Hf O O O Hf Hf Hf O O O O O Hf O O O O Hf Hf O O Hf O Hf O O O Hf Hf O O O Hf Hf O O Hf O Hf Hf O Hf O Hf O O O O O O O O O O O O O W O Ba O Ba O Ba O O O O Ba Ba O O O Ba W O", "tags": "00011101010000001100100100011011000111101101111110000000010110110001011022212212211211211212211211212222111122221212121212111122212211111111222211111111111111111111", "positions_angstrom": [[7.484, 8.54, 6.215], [7.099, 0.85, 6.203], [1.597, 6.34, 5.872], [3.558, 2.324, 12.521], [5.312, 4.321, 12.232], [8.232, 0.282, 11.538], [4.735, 9.194, 8.881], [1.806, 9.087, 11.633], [6.748, 2.186, 5.337], [0.341, 9.781, 11.483], [2.865, 2.581, 6.34], [6.34, 3.605, 7.447], [8.898, 7.745, 6.261], [1.711, 3.65, 5.903], [1.023, 4.974, 6.514], [5.766, 0.5, 7.103], [2.825, 5.067, 12.304], [1.71, 2.393, 21.144], [5.43, 6.338, 5.978], [4.28, 2.982, 5.7], [6.695, 2.478, 10.949], [6.027, 9.98, 8.353], [9.657, 0.68, 8.033], [10.043, 2.889, 11.581], [5.428, 6.012, 7.593], [2.886, 7.628, 7.829], [1.308, 4.886, 8.116], [3.834, 3.949, 12.957], [1.362, 6.246, 10.409], [9.919, 5.189, 6.322], [6.63, 0.305, 9.563], [0.253, 5.312, 12.62], [6.574, 5.019, 8.23], [10.076, 2.051, 8.828], [5.82, 3.424, 5.906], [1.644, 3.061, 10.099], [6.781, 0.845, 11.06], [3.438, 1.125, 10.194], [1.575, 6.062, 12.015], [6.456, 7.503, 5.549], [5.404, 0.452, 11.899], [9.927, 4.612, 9.726], [7.07, 8.876, 7.763], [1.756, 7.649, 12.462], [5.688, 3.725, 10.756], [6.501, 4.843, 9.855], [10.127, 3.756, 13.035], [3.829, 0.88, 11.751], [9.303, 9.665, 10.809], [3.097, 2.569, 7.939], [2.08, 8.963, 5.743], [1.762, 10.338, 6.574], [2.645, 7.499, 6.225], [8.332, 1.097, 7.223], [2.472, 10.2, 8.017], [7.482, 9.965, 5.403], [10.321, 6.966, 8.273], [2.517, 8.767, 10.216], [4.007, 6.961, 5.535], [0.48, 5.756, 9.18], [2.811, 10.234, 12.365], [2.395, 1.121, 5.819], [9.474, 10.101, 9.224], [4.297, 3.523, 9.98], [0.201, 0.15, 6.903], [9.241, 6.435, 7.152], [7.943, 5.784, 7.843], [0.008, 3.075, 10.041], [3.154, 8.936, 8.751], [8.758, 8.206, 10.999], [3.064, 2.569, 9.525], [5.884, 4.93, 5.251], [5.635, 4.196, 22.733], [5.637, 7.696, 22.726], [8.163, 0.702, 22.927], [10.419, 7.877, 20.577], [8.16, 7.7, 22.924], [4.378, 0.696, 24.31], [5.29, 0.703, 20.727], [9.628, 4.198, 24.322], [2.908, 7.693, 22.917], [1.614, 9.275, 21.169], [6.793, 5.236, 20.71], [0.388, 0.709, 22.729], [3.516, 2.088, 17.544], [1.508, 6.193, 21.115], [4.38, 4.194, 24.316], [5.744, 2.452, 17.837], [0.962, 4.212, 20.502], [5.668, 2.448, 24.69], [1.26, 7.997, 16.319], [0.384, 4.196, 22.739], [9.629, 7.699, 24.311], [0.77, 0.686, 20.574], [8.07, 3.978, 19.742], [3.229, 2.442, 24.745], [3.879, 9.831, 20.254], [1.009, 3.892, 18.433], [0.42, 9.45, 24.673], [8.893, 10.429, 18.089], [1.797, 9.446, 23.206], [0.386, 7.695, 22.728], [2.912, 0.699, 22.92], [3.23, 9.444, 24.731], [9.714, 9.851, 20.61], [8.278, 0.704, 19.842], [2.935, 4.049, 18.036], [6.222, 2.731, 16.046], [8.479, 5.954, 24.744], [9.632, 0.7, 24.314], [5.639, 0.706, 22.731], [1.793, 2.446, 23.219], [3.871, 3.986, 14.527], [5.668, 9.447, 24.678], [6.927, 9.922, 20.831], [7.045, 5.948, 23.215], [4.87, 4.501, 20.654], [8.16, 4.199, 22.936], [9.69, 5.001, 20.197], [3.23, 5.949, 24.742], [2.959, 7.855, 20.261], [7.047, 9.45, 23.214], [9.065, 7.536, 19.295], [1.263, 7.787, 19.089], [3.492, 0.017, 18.223], [7.121, 2.223, 21.051], [4.377, 7.693, 24.305], [1.792, 5.943, 23.218], [8.481, 9.449, 24.742], [0.035, 9.673, 17.327], [0.419, 5.951, 24.69], [7.044, 2.45, 23.221], [3.221, 9.731, 16.456], [7.871, 4.857, 18.033], [3.793, 8.234, 18.339], [4.56, 2.481, 20.45], [4.344, 6.484, 20.566], [2.93, 4.448, 19.924], [1.478, 0.162, 18.693], [9.786, 2.024, 20.183], [8.481, 2.448, 24.749], [5.668, 5.947, 24.682], [0.42, 2.446, 24.693], [2.909, 4.195, 22.933], [7.31, 10.12, 15.005], [7.573, 8.469, 15.527], [0.259, 0.419, 15.969], [5.911, 5.239, 15.539], [8.642, 4.06, 13.567], [8.648, 1.933, 15.47], [7.595, 2.248, 18.568], [8.091, 6.102, 11.916], [3.932, 7.374, 15.228], [7.397, 7.262, 14.221], [2.872, 5.901, 17.193], [9.217, 8.312, 16.262], [6.574, 7.583, 19.368], [2.341, 1.496, 14.928], [6.409, 7.904, 16.739], [5.46, 0.534, 18.585], [0.491, 2.968, 14.115], [10.079, 5.97, 17.507], [2.996, 7.72, 16.639], [5.056, 4.266, 18.482]]}, "structure_after_r2SCAN": {"cell_angstrom": [10.5, 10.5, 30.0], "elements": "Si Si O O O O O Si O O Si O O O Si O O O Si O O Si Si O O O O Si O O O O Si O Si O Si O Si O O O O O Si O Si Si Si O O Si Si O O O O O O Si O O O O O Si O Si Si O Si O O O O Hf O Hf Hf Hf O O O O O O Hf Hf Hf O O O Hf Hf Hf O O O O O Hf O O O O Hf Hf O O Hf O Hf O O O Hf Hf O O O Hf Hf O O Hf O Hf Hf O Hf O Hf O O O O O O O O O O O O O W O Ba O Ba O Ba O O O O Ba Ba O O O Ba W O", "tags": "00011101010000001100100100011011000111101101111110000000010110110001011022212212211211211212211211212222111122221212121212111122212211111111222211111111111111111111", "positions_angstrom": [[7.484, 8.54, 6.215], [7.099, 0.85, 6.203], [1.597, 6.34, 5.872], [3.533, 2.31, 12.482], [5.251, 4.276, 12.293], [8.268, 0.371, 11.498], [4.735, 9.194, 8.881], [1.804, 9.102, 11.609], [6.748, 2.186, 5.337], [0.372, 9.86, 11.462], [2.865, 2.581, 6.34], [6.34, 3.605, 7.447], [8.898, 7.745, 6.261], [1.711, 3.65, 5.903], [1.023, 4.974, 6.514], [5.766, 0.5, 7.103], [2.782, 5.033, 12.405], [1.976, 2.008, 20.216], [5.43, 6.338, 5.978], [4.28, 2.982, 5.7], [6.656, 2.505, 10.922], [6.027, 9.98, 8.353], [9.657, 0.68, 8.033], [10.016, 2.915, 11.558], [5.428, 6.012, 7.593], [2.886, 7.628, 7.829], [1.308, 4.886, 8.116], [3.776, 3.896, 13.036], [1.432, 6.196, 10.392], [9.919, 5.189, 6.322], [6.64, 0.308, 9.552], [0.229, 5.36, 12.563], [6.574, 5.019, 8.23], [10.076, 2.051, 8.828], [5.82, 3.424, 5.906], [1.637, 3.039, 10.099], [6.79, 0.874, 11.045], [3.482, 1.129, 10.162], [1.59, 6.07, 12.017], [6.456, 7.503, 5.549], [5.426, 0.451, 11.874], [9.942, 4.617, 9.696], [7.07, 8.876, 7.763], [1.74, 7.663, 12.406], [5.633, 3.744, 10.79], [6.444, 4.847, 9.848], [10.088, 3.827, 12.983], [3.86, 0.877, 11.723], [9.332, 9.738, 10.81], [3.097, 2.569, 7.939], [2.08, 8.963, 5.743], [1.762, 10.338, 6.574], [2.645, 7.499, 6.225], [8.332, 1.097, 7.223], [2.472, 10.2, 8.017], [7.482, 9.965, 5.403], [10.321, 6.966, 8.273], [2.495, 8.755, 10.191], [4.007, 6.961, 5.535], [0.506, 5.762, 9.179], [2.846, 10.219, 12.306], [2.395, 1.121, 5.819], [9.486, 10.106, 9.21], [4.252, 3.57, 9.992], [0.201, 0.15, 6.903], [9.241, 6.435, 7.152], [7.943, 5.784, 7.843], [0.008, 3.074, 10.031], [3.154, 8.936, 8.751], [8.8, 8.283, 10.985], [3.064, 2.572, 9.527], [5.884, 4.93, 5.251], [5.89, 3.839, 21.819], [5.893, 7.34, 21.812], [8.418, 0.346, 22.013], [10.538, 7.484, 19.722], [8.415, 7.344, 22.01], [4.634, 0.34, 23.396], [5.489, 0.318, 19.852], [9.884, 3.842, 23.408], [3.164, 7.336, 22.003], [1.849, 8.893, 20.262], [7.0, 4.836, 19.704], [0.643, 0.352, 21.814], [3.768, 1.651, 16.761], [1.705, 5.857, 20.11], [4.635, 3.838, 23.401], [5.872, 2.01, 17.001], [1.296, 3.774, 19.457], [5.924, 2.092, 23.776], [1.423, 7.624, 15.331], [0.639, 3.84, 21.825], [9.884, 7.343, 23.397], [1.024, 0.294, 19.661], [8.29, 3.581, 18.77], [3.484, 2.086, 23.83], [4.097, 9.446, 19.418], [1.366, 3.404, 17.37], [0.675, 9.094, 23.759], [9.003, 9.957, 17.246], [2.052, 9.09, 22.292], [0.642, 7.338, 21.814], [3.168, 0.343, 22.005], [3.485, 9.088, 23.817], [9.944, 9.466, 19.71], [8.494, 0.317, 19.004], [3.246, 3.781, 16.899], [6.346, 2.293, 15.219], [8.734, 5.598, 23.829], [9.887, 0.344, 23.399], [5.894, 0.35, 21.817], [2.048, 2.09, 22.304], [3.761, 3.805, 14.626], [5.923, 9.091, 23.763], [7.157, 9.55, 20.033], [7.3, 5.592, 22.301], [5.069, 4.156, 19.72], [8.415, 3.843, 22.022], [9.992, 4.449, 19.123], [3.485, 5.593, 23.827], [3.055, 7.429, 19.325], [7.302, 9.094, 22.3], [9.091, 6.959, 18.668], [1.226, 7.572, 18.104], [3.736, -0.415, 17.391], [7.409, 1.859, 20.145], [4.632, 7.337, 23.391], [2.047, 5.587, 22.304], [8.736, 9.093, 23.828], [0.177, 9.114, 16.613], [0.674, 5.594, 23.775], [7.3, 2.094, 22.306], [3.458, 9.361, 15.571], [8.182, 4.345, 16.983], [3.884, 7.91, 17.489], [4.855, 2.125, 19.526], [4.495, 6.128, 19.721], [3.197, 4.094, 18.879], [1.707, -0.202, 17.774], [10.056, 1.582, 19.199], [8.736, 2.092, 23.835], [5.923, 5.591, 23.768], [0.676, 2.09, 23.778], [3.164, 3.839, 22.019], [7.467, 9.908, 14.499], [7.663, 8.242, 14.986], [0.312, -0.2, 15.168], [6.465, 4.878, 15.04], [8.6, 4.172, 13.454], [8.827, 1.57, 15.188], [7.786, 1.823, 17.671], [8.187, 6.083, 11.563], [4.103, 6.902, 14.358], [7.319, 7.135, 13.638], [2.947, 5.733, 16.512], [9.312, 7.797, 15.619], [6.653, 7.332, 18.71], [2.175, 1.218, 14.63], [6.463, 7.706, 16.166], [5.713, 0.076, 17.757], [0.467, 3.087, 14.077], [10.389, 5.488, 16.528], [3.154, 7.423, 15.705], [5.316, 3.916, 17.523]]}, "run_times": ["melt and quench of 2 cells with the learned potential PET-MAD, 64 runs (164 atoms): 1,806 to 5,911 s each on 4 vCPUs (AMD EPYC, Intel Xeon).", "r²SCAN relaxation, 127 runs (164 atoms): 127 to 850 s each on 16 vCPUs (AMD EPYC, Intel Xeon).", "HSE06 single point, 4 runs (164 atoms): 457 to 719 s each on 16 vCPUs (AMD EPYC)."]}